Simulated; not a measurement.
{"formula": "Cu3NbSe2S2", "space_group": "Cmm2", "property": "point defect", "of": {"defect": "W on Nb's site"}, "method": {"name": "HSE06 supercell at one k-point, with the atoms held where r²SCAN left them after a search in PBEsol, and corrected for its size", "program": "VASP 6.6.1, with our DFT code for the band gap and the permittivities, and pydefect 0.10.1 for the correction"}, "notes": ["Charges from +1 to −1 were calculated, in a supercell of 48 atoms whose images lie 9.8 Å apart. There, at one mean-value k-point, away from Γ, VASP relaxed eleven defect structures with PBEsol, and then, with r²SCAN, the best at each charge that the defect held. A relaxation stops, often at its first step in the second functional, once it is predicted to gain under 4 meV more in the first or 8 meV in the second, and that gain is counted. One that runs out of steps may have up to 50 meV left. The size correction (after Kumagai and Oba) uses a static permittivity of 6.8 to 6.9 by axis.", "VASP then ran HSE06 on four of the defect's structures and on the perfect cell, with the atoms held. Those are the states that were stable in r²SCAN or might become so, with any other spin that lay lowest in PBEsol but that neither of the two could hold, and the hybrid hasn't tested any other charge. The valence-band top is the perfect cell's highest level, moved by r²SCAN's step from its k-point to the true top, and the gap of 2.3 eV is HSE06's by our DFT code.", "Where W has a partly filled d or f shell, its levels are less sure, since its structures and spins come from semilocal functionals, and a hybrid too can misplace such a shell.", "Only the nearest neighbours are listed, so longer bonds may be left out.", "The remaining notes are on the crystal's structure and ground state.", "r²SCAN puts Cu's and Ag's filled d levels too high, so such a compound's gap is typically 0.6 to 1.1 eV too narrow, and can close."], "values": {"host_band_gap_eV": 2.32, "stable_charges": [1, 0], "further_charges_may_be_stable": true, "transition_levels": [{"charges": "+1/0", "above_valence_band_eV": 1.5, "below_conduction_band_eV": 0.82}]}, "structure": {"cell": {"a": 7.763, "b": 8.004, "c": 5.568}, "sites": [["Cu", "2a", 0, 0, 0], ["Cu", "4c", 0.25, 0.25, 0.4815], ["Nb", "2a", 0, 0, 0.4952], ["Se", "4d", 0.2585, 0, 0.7445], ["S", "4e", 0, 0.2344, 0.2519]], "relaxed_in": "r²SCAN", "starting_structure": "a calculated one from the Materials Project"}, "ground_state": {"method": "r²SCAN", "program": "our DFT code", "energy_above_hull_meV_per_atom": 0, "magnetic_order": "none"}, "notes_on_the_results": {"notes": ["As the Fermi level rises through the gap, the defect's charge goes from +1 to 0. (+1/0) lies 1.50 eV above the valence-band top and 0.82 eV below the conduction-band bottom. No negative state was found to be stable in the gap (but no starting structure put a second electron into the first one's distortion).", "Counting from the valence-band top, the study from r²SCAN's energies, in the same gap, has (+1/0) at 1.46 eV. That study's energy at a charge of 0 isn't plain r²SCAN's, whose self-interaction tends to spread a carrier. The trapped electron's energy is taken from its orbital, as calculated in the same structure without that carrier. Not all of that study's levels are settled.", "At a charge of +1, it has 2 S at 2.25 Å, 2 Se at 2.38 Å and 6 Cu at 2.73 to 2.79 Å, where Nb had 2 S at 2.31 Å, 2 Se at 2.44 Å and 6 Cu at 2.76 to 2.81 Å. At a charge of 0, with one unpaired electron and 72% of the atoms' spin on one W, it has 2 S at 2.28 Å, 2 Se at 2.41 Å and 6 Cu at 2.74 to 2.80 Å, where Nb had 2 S at 2.31 Å, 2 Se at 2.44 Å and 6 Cu at 2.76 to 2.81 Å.", "With self-interaction taken out, the study in r²SCAN traps an electron 0.86 eV from the conduction-band bottom, at a charge of 0. Methods can differ by half an eV or more on such a carrier, even on one structure."], "on_the_method": {"known_error": "Twenty donors' levels were 0.13 eV from measured ones on average, but the eight deeper than 0.1 eV were 0.3 off and the worst 1.2."}}, "run_times": {"this_property": ["Our DFT code, r²SCAN single point (8 atoms, 48 k-points): 9 s on 4 vCPUs (AMD EPYC).", "Our DFT code, HSE06 single point with band energies (8 atoms, 54 k-points, bands at 7 k-points): 76 s on 16 vCPUs (AMD EPYC).", "Our DFT code, r²SCAN single point with band energies (8 atoms, 108 k-points, bands at 4 k-points): 10 s on 4 vCPUs (AMD EPYC).", "Our DFT code, r²SCAN DFPT Γ-point phonons, permittivity and Born charges with their ground state (8 atoms, 96 k-points, further k-points of its own for the field's response): 42 s on 16 vCPUs (AMD EPYC).", "pydefect, finite-size charge corrections, 19 runs: 2 to 4 s each on 4 vCPUs, summing to 44 s.", "Its runs, timed or not, include those on the perfect crystal, and the semilocal search for the defect's structures."]}}